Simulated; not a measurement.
{"formula": "SrIr12B6", "space_group": "R-3m", "property": "orbital make-up of the electronic states", "method": {"name": "r²SCAN, with Löwdin's projections of the states", "program": "our DFT code", "known_error": "In our tests on 61 crystals, our DFT code and VASP agreed within 0.05 eV on a centre and 1 point on a share nine times in ten, but another choice of orbitals often changes a share by 10 to 60% of itself, and typically moves a centre by 0.1 eV, or by 0.3 for an early metal's d and 0.7 for a metal's p."}, "notes": ["Our DFT code projects the states on free atoms' orbitals, made orthogonal by Löwdin's method, and our own script averages over energy, so counts and shares are approximate.", "A shell's centre is the mean energy of the middle 80% of its filled states, over all its element's atoms, and its marks are the means around their 10% and 90% points. Its count includes its share of the bonds, so a formally empty shell has one too.", "Energies are from the Fermi level, and states are counted down to −12 eV, or −17 for B 2p. A shell may have gaps between its marks, so its centre is a mean and needn't be a level. Weight in a distant band can pull a mark far out, and the centre too.", "Densities of states are of both spins, and are converged to about 5%, except beside narrow peaks and in dips. Those at the Fermi level are averaged over about 0.1 eV, so beside a steep edge they take in its tail.", "The rest of the states lies in shells that aren't named, such as most elements' outer s, or in no orbital, as between the atoms. Most metals' empty p shells aren't projected on, so their neighbours' counts and shares take in part of that weight.", "The empty d shell of Sr is projected on for the shares, and not for the counts.", "The d shell of Sr is wide enough to take in part of the neighbours' states, so its weight at the Fermi level can be too high.", "These states are calculated without spin–orbit coupling, which would split Ir 5d."], "structure": {"cell": {"a": 10.221, "c": 8.201}, "sites": [["Sr", "3a", 0, 0, 0], ["Ir", "18g", 0.3649, 0, 0.5], ["Ir", "18h", 0.0882, 0.9118, 0.3614], ["B", "18h", 0.1454, 0.8546, 0.6262]], "relaxed_in": "r²SCAN", "starting_structure": "a calculated one from the Alexandria database"}, "values": {"filled_shells": {"Ir 5d": {"electrons_per_atom": 7.8, "centre_eV": -3.85, "lower_mark_eV": -7.2, "upper_mark_eV": -1.0}, "B 2p": {"electrons_per_atom": 2.6, "centre_eV": -5.42, "lower_mark_eV": -8.3, "upper_mark_eV": -2.1}}, "states_at_the_fermi_level_per_eV_per_atom": 0.68, "mean_states_per_eV_per_atom_in_ranges_from_the_fermi_level": {"−1.5 to 0 eV": 0.64, "−0.3 to 0 eV": 0.62, "0 to 0.3 eV": 0.59, "0 to 1.5 eV": 0.46}, "shares_at_the_fermi_level_percent": {"Ir 5d": 87, "B 2p": 5, "Sr 4d": 2, "the rest": 7}, "states_at_the_fermi_level_per_eV_per_atom_of_its_element": {"Sr 4d": 0.19, "Ir 5d": 0.93, "B 2p": 0.1}}, "ground_state": {"method": "r²SCAN", "program": "our DFT code", "energy_above_hull_meV_per_atom": 45, "magnetic_order": "none"}, "notes_on_the_results": {"notes": ["Within 1.5 eV of the Fermi level the density of states, per eV and atom and averaged over about 0.1 eV, is highest (1.05) at −1.45 eV. Within 1.5 eV of the Fermi level it is lowest (0.35) at +0.75 eV."]}, "run_times": {"this_property": ["Our DFT code, r²SCAN single point with density of states, 2 runs (19 atoms, 6×6×6 k-mesh, 11×11×11 k-mesh for the density of states): 56 to 69 s each on 16 vCPUs (Intel Xeon).", "Of these, the runs added for the analysis of the shells (methods run: r²SCAN) used 18 vCPU-minutes.", "Of these, the runs added for the analysis of the Fermi level (methods run: r²SCAN) used 15 vCPU-minutes.", "A calculation may also rest on runs that weren't added for it."]}}